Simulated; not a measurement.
{"formula": "ErPdP", "space_group": "Pnma", "property": "Seebeck coefficient against doping and temperature", "of": {"carriers": "electrons"}, "method": {"name": "Boltzmann equation at a constant relaxation time, on r²SCAN's bands with spin–orbit coupling", "program": "VASP 6.6.1 and BoltzTraP2 26.3.1", "known_error": "In our tests on six undoped semimetals at 300 K, it had the wrong sign in four, and missed the measured coefficients by 9 to 177 μV/K. In later tests with our DFT code on ScAs and WSi₂, whose bands overlap by over 1 eV, it had the right signs, and missed their small coefficients by up to 7 μV/K. In our tests on 18 doped crystals with gaps under 1 eV in r²SCAN, it missed 76 measured coefficients by 24 μV/K in the median, and nine in ten by under 100."}, "notes": ["The bands are VASP's, with its own PAW files, since our DFT code can't give spin–orbit coupling with the PAW files that we made to hold 4f in the core. So their gap without the coupling can differ from the ground state's.", "BoltzTraP2 interpolated the bands from 433 k-points that symmetry leaves distinct, and misses further points near the edges by about 4 meV.", "Each mass is that of one parabolic band with as many electrons and the same conductivity or Seebeck coefficient. Those are of the electrons alone, and count the undoped crystal's own among them.", "The values without an axis are for grains of all orientations side by side.", "While one sign of carrier conducts, the coefficient depends on how the relaxation time changes with energy, and not on its length. The second set of values has scattering in proportion to the density of states, which in doped crystals missed measurements by more, nearly always falling short, and sometimes had the wrong sign. Among undoped semimetals it had the measured sign in CoSi, NbP, NbAs, TaAs and ScAs, but on r²SCAN's bands not in Fe₂VAl.", "The highest power factor is sought among the dopings of 10¹⁷ to 10²¹ per cm³ that give the coefficient the carriers' own sign, and leave the Fermi level within 0.5 eV of the overlap.", "Doping only moves the Fermi level in the static crystal's bands, which is crude at 10²¹ per cm³. Phonon drag and polarons are left out, and whether the crystal can be so doped or so heated isn't calculated.", "The remaining notes are on the crystal's structure and ground state.", "Er is calculated as trivalent, with its 4f electrons held in the core, so their moment and levels are left out. Its PAW file is pslibrary's, regenerated with an added f projector that was set by agreement with VASP."], "caution": "Some of these results are doubtful; see the notes after them.", "values": {"net_doping_per_cm3": [1e+18, 1e+19, 1e+20, 1e+21], "seebeck_coefficient_microvolt_per_K": {"300 K": [-21, -63, -118, -42], "600 K": [-28, -40, -118, -80], "900 K": [-35, -40, -88, -107]}, "seebeck_coefficient_with_scattering_by_density_of_states_microvolt_per_K": {"300 K": [26, 23, -1, -18], "600 K": [47, 46, 28, -23], "900 K": [53, 53, 47, -12]}, "seebeck_coefficient_by_axis_microvolt_per_K": {"a": {"300 K": [-150, -176, -137, -41], "600 K": [-141, -150, -178, -80], "900 K": [-130, -135, -166, -110]}, "b": {"300 K": [-10, -51, -104, -37], "600 K": [-2, -12, -92, -72], "900 K": [-7, -11, -55, -95]}, "c": {"300 K": [3, -37, -135, -51], "600 K": [-39, -51, -136, -93], "900 K": [-50, -57, -110, -122]}}, "conductivity_over_relaxation_time_1e18_per_ohm_m_s": {"300 K": [4.2, 4.4, 11, 56], "600 K": [9.4, 9.5, 12, 53], "900 K": [15, 15, 16, 49]}, "conductivity_over_relaxation_time_by_axis_1e18_per_ohm_m_s": {"a": {"300 K": [1.3, 1.6, 6.4, 35], "600 K": [3.4, 3.6, 6.2, 32], "900 K": [5.6, 5.8, 7.4, 29]}, "b": {"300 K": [7.8, 8.2, 20, 80], "600 K": [17, 17, 21, 75], "900 K": [26, 26, 27, 69]}, "c": {"300 K": [3.3, 3.3, 8.1, 55], "600 K": [7.4, 7.5, 9.8, 52], "900 K": [12, 12, 14, 48]}}, "undoped_seebeck_coefficient_microvolt_per_K": {"300 K": -16, "600 K": -27, "900 K": -34}, "undoped_seebeck_coefficient_with_scattering_by_density_of_states_microvolt_per_K": {"300 K": 26, "600 K": 47, "900 K": 53}, "undoped_seebeck_coefficient_by_axis_microvolt_per_K": {"a": {"300 K": -146, "600 K": -140, "900 K": -129}, "b": {"300 K": -5, "600 K": -1, "900 K": -6}, "c": {"300 K": 8, "600 K": -37, "900 K": -50}}, "undoped_conductivity_over_relaxation_time_1e18_per_ohm_m_s": {"300 K": 4.1, "600 K": 9.4, "900 K": 15}, "undoped_conductivity_over_relaxation_time_by_axis_1e18_per_ohm_m_s": {"a": {"300 K": 1.3, "600 K": 3.4, "900 K": 5.6}, "b": {"300 K": 7.8, "600 K": 17, "900 K": 26}, "c": {"300 K": 3.3, "600 K": 7.4, "900 K": 12}}, "undoped_carriers_of_each_sign_per_cm3": {"300 K": 1.2e+19, "600 K": 4.6e+19, "900 K": 9.5e+19}, "fermi_level_above_the_conduction_band_bottom_eV": {"300 K": [0.0, 0.01, 0.07, 0.23], "600 K": [-0.02, -0.01, 0.04, 0.22], "900 K": [-0.05, -0.04, 0.0, 0.19]}, "conductivity_mass_in_electron_masses": {"300 K": [0.19, 0.2, 0.26, 0.5], "600 K": [0.32, 0.32, 0.35, 0.53], "900 K": [0.43, 0.43, 0.44, 0.59]}, "seebeck_mass_in_electron_masses": {"300 K": [0.85, 0.88, 1.1, 1.4], "600 K": [1.2, 1.2, 1.2, 1.4], "900 K": [1.3, 1.3, 1.3, 1.4]}, "highest_power_factor_over_relaxation_time_1e10_W_per_m_K2_s": {"300 K": 17, "600 K": 39, "900 K": 57}, "doping_at_that_power_factor_per_cm3": {"300 K": 2e+20, "600 K": 5e+20, "900 K": 8e+20}, "seebeck_coefficient_at_that_power_factor_microvolt_per_K": {"300 K": -100, "600 K": -112, "900 K": -115}, "overlap_of_these_bands_eV": 0.04}, "structure": {"cell": {"a": 6.867, "b": 3.965, "c": 7.685}, "sites": [["Er", "4c", 0.032, 0.25, 0.1887], ["Pd", "4c", 0.1484, 0.25, 0.5616], ["P", "4c", 0.2475, 0.25, 0.8773]], "relaxed_in": "r²SCAN", "starting_structure": "a calculated one from the Materials Project"}, "ground_state": {"method": "r²SCAN", "program": "our DFT code", "energy_above_hull_meV_per_atom": 0, "magnetic_order_without_4f_moments": "none"}, "notes_on_the_results": {"notes": ["The undoped crystal's own electrons and holes change the coefficient by 10 μV/K or more up to 10²⁰ per cm³ at 300 K, up to 10²⁰ at 600 K and up to 10²⁰ at 900 K, and the second set's often at heavier doping and lower temperature too. Those values hang on the overlap, and on giving electrons and holes the same relaxation time. r²SCAN can close a real gap. In our DFT code and without spin–orbit coupling, HSE06 gives these bands no gap.", "The bands have an overlap of 0.04 eV, against an overlap of 0.07 eV without spin–orbit coupling. A narrow gap or an overlap can change much with the method, and these results with it. The 4f electrons of Er are held in the core. That leaves out their moments, which would scatter the carriers, and their levels, which may lie in the gap and trap them.", "Within 0.3 eV of their bottom, the conduction bands have minima at a point near k = (0.25, 0, 0.17) (4 valleys) and at the zone-boundary point k = (0, 0.5, 0.5) (one valley, shared by 2 bands, 0.11 eV higher). Here k is in the reciprocal axes of the conventional cell. Valleys with a barrier of under 15 meV between them count as one.", "If the real crystal has a gap, even HSE06 may leave it too narrow or closed, since the structure was relaxed without one, which can move the bonds that set it.", "The undoped values hang on the overlap, and the coefficient above all on the assumption that electrons and holes have the same relaxation time. At 300, 600 and 900 K the two sets disagree even in its sign, so the bands alone don't settle it.", "The remaining notes are on the crystal's structure and ground state.", "Learned potentials relaxed some other structures of this formula and put them higher, and DFT didn't calculate them, so one may still be lower.", "The ground state's bands, in r²SCAN, touch or overlap only slightly, and that functional can close a real gap."]}, "run_times": {"this_property": ["VASP, r²SCAN single point, 2 runs (12 atoms): 2.8 min (24 k-points, light settings) and 6.8 min (108 k-points) on 4 vCPUs (AMD EPYC).", "VASP, r²SCAN single point with band energies (12 atoms, 108 k-points, bands at 592 k-points): 34 min on 16 vCPUs (AMD EPYC).", "VASP, r²SCAN+SOC single point with band energies, 4 runs (12 atoms, 90 k-points): from 27 min (bands at 45 k-points) to 63 min (bands at 157 k-points) on 16 vCPUs (AMD EPYC), summing to 3.2 h.", "BoltzTraP2, band interpolation and Boltzmann transport (12 atoms, 18 bands, 433 irreducible k-points): 20 s on 4 vCPUs (AMD EPYC).", "BoltzTraP2, band interpolation and search for valleys (12 atoms, 18 bands, 433 irreducible k-points): 13 s on 4 vCPUs (AMD EPYC).", "Together these used 61 vCPU-hours."]}}